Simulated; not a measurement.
{"formula": "Li2PbThBr8", "space_group": "P-1", "property": "band gap", "method": {"name": "HSE06, without phonons or spin–orbit coupling, but for the values that name the coupling", "program": "dft", "known_error": "In our tests on ten halides of Tl or Pb, HSE06 without spin–orbit coupling missed the measured gap by 0.3 eV on average, either way."}, "notes": ["HSE06's band edges were sought on its k-mesh, at points where the ground state's bands lie at or near their edges, and where its own levels pointed to a narrower gap. So a place that symmetry doesn't fix is usually taken from those bands, and is only rough.", "The change that spin–orbit coupling makes to the gap is from HSE06 made self-consistent with it.", "In our tests on five halides of Tl or Pb, HSE06's gap with the coupling was 0.4 to 1.0 eV narrower than the measured one.", "Coordinates of k are in the reciprocal axes of the conventional cell."], "structure": {"cell": {"a": 6.798, "b": 6.943, "c": 8.836, "alpha": 72.11, "beta": 89.98, "gamma": 78.42}, "sites": [["Li", "2i", 0.4588, 0.3546, 0.1726], ["Pb", "1a", 0, 0, 0], ["Th", "1b", 0, 0, 0.5], ["Br", "2i", 0.1199, 0.2404, 0.6771], ["Br", "2i", 0.0981, 0.2678, 0.1993], ["Br", "2i", 0.3883, 0.7491, 0.5466], ["Br", "2i", 0.4135, 0.7389, 0.0649]], "relaxed_in": "r²SCAN+rVV10", "starting_structure": "a calculated one from the Alexandria database"}, "values": {"band_gap_eV": 4.3, "gap_type": "indirect", "valence_top_at": "zone-boundary point k = (0, 0, 0.5)", "conduction_bottom_at": "near k = (0.01, 0.14, −0.01)", "least_direct_gap_eV": 4.49, "least_direct_gap_at": "zone-boundary point k = (0, 0.5, 0.5)", "band_gap_with_spin_orbit_eV": 3.8, "gap_type_with_spin_orbit": "indirect, but nearly direct", "least_direct_gap_with_spin_orbit_eV": 3.82}, "ground_state": {"method": "r²SCAN+rVV10", "program": "dft", "energy_above_hull_meV_per_atom": 58, "band_gap_eV": 3.56, "band_gap_with_spin_orbit_eV": 3.24, "magnetic_order": "none"}, "run_times": {"this_property": ["HSE06 single point with band energies, 2 runs (12 atoms): 9 s (12 k-points, bands at 4 k-points) and 15 s (18 k-points, bands at 8 k-points) on 16 vCPUs (Intel Xeon).", "HSE06+SOC single point with band energies (12 atoms, 12 k-points, bands at 4 k-points): 91 s on 16 vCPUs (Intel Xeon).", "Together these used 31 vCPU-minutes."]}}